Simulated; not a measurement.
{"formula": "Ba3Al10TiO20", "space_group": "C2/m", "property": "electronic permittivity and Born charges", "method": {"name": "HSE06 perturbation theory, with the ions held, on the structure from r²SCAN", "program": "dft", "known_error": "In our tests of HSE06 on 19 crystals without moments, the electronic permittivity was typically 2% from the measured one, and at worst 35% too low."}, "notes": ["The indices and the reflectance, at normal incidence, hold well below the gap and above the vibrations, and the polarisability is by Clausius and Mossotti's relation. A single permittivity is a mean over directions, and the single index and the reflectance follow from the mean electronic permittivity. The principal indices are listed lowest first, and the birefringence is their spread.", "Tensors have x along a and y in the plane of a and b, and a Born tensor is that of the atom at its site's listed position, with a row for each direction of the field. An element's sites are numbered in the structure's order.", "The structure's stability wasn't tested in HSE06.", "The remaining notes are on the crystal's structure and ground state.", "In a wide-gap oxide of Ti, V, Nb, Ta, Mo or W, the gap in r²SCAN is typically 0 to 15% below the measured edge of absorption, by our tests."], "values": {"electronic_permittivity": 3.05, "refractive_index": 1.75, "principal_refractive_indices": [1.727, 1.735, 1.776], "birefringence": 0.049, "reflectance_below_the_gap": 0.074, "electronic_polarisability_Å3_per_formula_unit": 40.8, "electronic_permittivity_tensor": [[3.01, 0, -0.01], [0, 2.98, 0], [-0.01, 0, 3.15]], "born_charges_e": [{"site": "Ba1", "mean": 2.74, "tensor": [[2.98, 0, 0.21], [0, 2.49, 0], [0.23, 0, 2.75]]}, {"site": "Ba2", "mean": 2.74, "tensor": [[2.98, 0, 0.15], [0, 2.36, 0], [0.23, 0, 2.88]]}, {"site": "Al1", "mean": 2.97, "tensor": [[2.71, 0, -0.43], [0, 2.88, 0], [-0.43, 0, 3.33]]}, {"site": "Al2", "mean": 2.67, "tensor": [[2.6, -0.21, 0.25], [-0.21, 2.83, -0.19], [0.07, -0.06, 2.58]]}, {"site": "Al3", "mean": 2.65, "tensor": [[2.58, -0.12, -0.05], [-0.12, 2.74, -0.08], [-0.03, -0.06, 2.64]]}, {"site": "Ti", "mean": 4.87, "tensor": [[4.19, 0, -0.56], [0, 4.42, 0], [-0.32, 0, 5.99]]}, {"site": "O1", "mean": -1.95, "tensor": [[-1.59, 0, -0.14], [0, -2.29, 0], [-0.12, 0, -1.98]]}, {"site": "O2", "mean": -2.3, "tensor": [[-1.78, 0, -0.3], [0, -1.66, 0], [-0.16, 0, -3.46]]}, {"site": "O3", "mean": -2.11, "tensor": [[-2.06, 0.75, 0.06], [0.71, -2.14, -0.03], [0.06, -0.02, -2.14]]}, {"site": "O4", "mean": -1.92, "tensor": [[-1.88, 0.41, 0.22], [0.43, -2.02, 0.27], [0.15, 0.33, -1.86]]}, {"site": "O5", "mean": -1.99, "tensor": [[-1.8, 0.2, 0.14], [0.12, -2.13, -0.17], [0.14, -0.16, -2.03]]}, {"site": "O6", "mean": -1.93, "tensor": [[-2.37, -0.15, -0.18], [-0.06, -1.66, -0.07], [-0.13, -0.11, -1.77]]}]}, "structure": {"cell": {"a": 15.604, "b": 11.39, "c": 4.982, "beta": 107.88}, "sites": [["Ba", "2a", 0, 0, 0], ["Ba", "4i", 0.2785, 0, 0.2514], ["Al", "4h", 0, 0.3637, 0.5], ["Al", "8j", 0.1366, 0.2863, 0.1637], ["Al", "8j", 0.1466, 0.1396, 0.6589], ["Ti", "2b", 0, 0.5, 0], ["O", "4i", 0.1061, 0, 0.5339], ["O", "4i", 0.4372, 0, 0.6066], ["O", "8j", 0.071, 0.3769, 0.8875], ["O", "8j", 0.0849, 0.2552, 0.4328], ["O", "8j", 0.1387, 0.1509, 0.0015], ["O", "8j", 0.2392, 0.3563, 0.3111]], "relaxed_in": "r²SCAN", "starting_structure": "a calculated one from the Materials Project"}, "ground_state": {"method": "r²SCAN", "program": "dft", "energy_above_hull_meV_per_atom": 9, "magnetic_order": "none"}, "run_times": {"this_property": ["HSE06 single point (34 atoms, 9 k-points): 10 s on 16 vCPUs (Intel Xeon).", "HSE06 DFPT permittivity and Born charges with their ground state (34 atoms, 9 k-points, further k-points of its own for the field's response): 1.8 min on 16 vCPUs (Intel Xeon).", "Together these used 32 vCPU-minutes."]}}